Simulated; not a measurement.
{"formula": "Tl2AsOF5", "space_group": "I4mm", "property": "band gap", "method": {"name": "HSE06, without phonons or spin–orbit coupling, but for the values that name the coupling", "program": "dft", "known_error": "In our tests on ten halides of Tl or Pb, HSE06 without spin–orbit coupling missed the measured gap by 0.3 eV on average, either way."}, "notes": ["The change that spin–orbit coupling makes to the gap is from HSE06 made self-consistent with it.", "In our tests on five halides of Tl or Pb, HSE06's gap with the coupling was 0.4 to 1.0 eV narrower than the measured one.", "Coordinates of k are in the reciprocal axes of the conventional cell."], "structure": {"cell": {"a": 5.721, "c": 9.189}, "sites": [["Tl", "4b", 0, 0.5, 0], ["As", "2a", 0, 0, 0.2369], ["O", "2a", 0, 0, 0.055], ["F", "2a", 0, 0, 0.4361], ["F", "8c", 0.2202, 0.2202, 0.2594]], "relaxed_in": "r²SCAN+rVV10", "starting_structure": "a calculated one from the Alexandria database"}, "values": {"band_gap_eV": 4.55, "gap_type": "direct", "valence_top_at": "zone-boundary point k = (0.5, 0.5, 0)", "conduction_bottom_at": "zone-boundary point k = (0.5, 0.5, 0)", "least_direct_gap_eV": 4.55, "band_gap_with_spin_orbit_eV": 4.38, "least_direct_gap_with_spin_orbit_eV": 4.38}, "ground_state": {"method": "r²SCAN+rVV10", "program": "dft", "energy_above_hull_meV_per_atom": 30, "band_gap_eV": 3.66, "band_gap_with_spin_orbit_eV": 3.5, "magnetic_order": "none"}, "run_times": {"this_property": ["HSE06 single point with band energies, 2 runs (9 atoms, bands at 2 k-points): 10 s (3×3×3 k-mesh) and 15 s (32 k-points) on 16 vCPUs (Intel Xeon).", "HSE06+SOC single point with band energies (9 atoms, 3×3×3 k-mesh, bands at 2 k-points): 61 s on 16 vCPUs (Intel Xeon).", "Together these used 23 vCPU-minutes."]}}